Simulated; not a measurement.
{"formula": "BaSCl", "space_group": "Immm", "property": "spin–orbit splittings at the band edges", "method": {"name": "r²SCAN with spin–orbit coupling", "program": "dft", "known_error": "In our tests on 11 semiconductors with no atom heavier than tellurium, r²SCAN's split-off energies were typically 5% under the measured ones (in Carrier and Wei, arXiv:cond-mat/0403409), while its gaps are usually too narrow, and its spin splittings have had only one test against measurement (Sakano et al., arXiv:1205.3005)."}, "notes": ["The bands, and so the gap, were made self-consistent with spin–orbit coupling, with no atom moved.", "The crystal has an inversion, which with time reversal keeps every level twofold, so no band's spins are split.", "Coordinates of k are in the reciprocal axes of the conventional cell.", "The remaining notes are on the crystal's structure and ground state.", "The gap in r²SCAN+rVV10 is typically 20 to 30% too narrow, by our tests."], "values": {"r²SCAN_gap_without_the_coupling_eV": 2.62, "r²SCAN_gap_with_the_coupling_eV": 2.61, "valence_top_at": "zone-boundary point k = (0, 0, 1)", "conduction_bottom_at": "near k = (0, 0.5, 0)", "valence_spin_splitting_meV": 0, "valence_spin_splitting_coefficient_α_eV_Å": 0, "conduction_spin_splitting_meV": 0, "conduction_spin_splitting_coefficient_α_eV_Å": 0}, "structure": {"cell": {"a": 4.479, "b": 5.74, "c": 14.902}, "sites": [["Ba", "4i", 0, 0, 0.3636], ["S", "4g", 0, 0.3146, 0], ["Cl", "4j", 0.5, 0, 0.2178]], "relaxed_in": "r²SCAN+rVV10", "starting_structure": "a calculated one from the Alexandria database"}, "ground_state": {"method": "r²SCAN+rVV10", "program": "dft", "energy_above_hull_meV_per_atom": 36, "magnetic_order": "none"}, "notes_on_the_results": {"notes": ["Without the coupling, neither edge is a threefold level that lies clear of the other bands, so no split-off energy is given."]}, "run_times": {"this_property": ["r²SCAN single point, 2 runs (6 atoms): 4 s (48 k-points) and 7 s (200 k-points) on 4 vCPUs (Intel Xeon).", "r²SCAN single point with band energies, 2 runs (6 atoms, 48 k-points): 7 s (bands at 15 k-points) and 11 s (bands at 60 k-points) on 4 vCPUs (Intel Xeon).", "r²SCAN+SOC single point with band energies (6 atoms, 48 k-points, with a search for the band edges over many further k-points): 11 s on 16 vCPUs (AMD EPYC).", "Together these used 4.9 vCPU-minutes."]}}